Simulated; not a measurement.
{"formula": "KAg3Cl4", "space_group": "I-42m", "property": "relaxed structure and formation energy", "method": {"name": "r²SCAN+rVV10", "program": "dft"}, "notes": ["A learned potential took the relaxation's first steps, and DFT finished it. No distortion of lower symmetry was looked for, except any that an order of spins or orbitals brings, so the crystal may be unstable against one.", "The hull is built from a list of measured and predicted phases of these elements, in the same method. Most of those were relaxed by a learned potential and then loosely by DFT, which in a few left the potential's cell as it was.", "In our tests the cohesive energies of 22 transition metals missed by 0.4 eV per atom on average, and a compound carries its elements' errors in proportion.", "A label such as Ag1 counts that element's sites, in the structure's order.", "The formation energy is relative to bcc K, fcc Ag and Cl₂ molecules.", "Our list of phases has no other structure of this formula, so none was compared.", "r²SCAN+rVV10 puts Cu's and Ag's filled d levels too high, so such a compound's gap is typically 1 to 2 eV too narrow, and can close."], "values": {"formation_energy_eV_per_atom": -1.033, "energy_above_hull_meV_per_atom": 43, "cohesive_energy_eV_per_atom": 2.99, "band_gap_eV": 1.3, "gap_is_direct": false, "least_direct_gap_eV": 1.61, "density_g_per_cm3": 4.42, "volume_Å3_per_atom": 23.67, "magnetic_order": "none", "dimensions_of_bonding": 3, "is_polar": false, "nearest_neighbours_Å": {"Ag–Cl": 2.57, "K–Cl": 3.12}, "neighbours": {"K": "8 Cl (4 at 3.12 and 4 at 3.28 Å) [KCl₈ triangular dodecahedron]", "Ag1": "4 Cl at 2.57 Å [AgCl₄ tetrahedron, angles 105 to 120°]", "Ag2": "4 Cl at 2.61 Å [AgCl₄, with angles of 93 and 155°]", "Cl": "3 Ag (1 at 2.57 and 2 at 2.61 Å) and 2 K at 3.12 and 3.28 Å"}, "shortest_distances_of_other_pairs_Å": {"K–Ag": 3.7, "Ag–Ag": 3.7}, "lowest_mixture_of_other_formulas": [{"formula": "AgCl", "space_group": "Fm-3m", "share_of_atoms": 0.75, "formation_energy_eV_per_atom": -0.673, "structure_is_from": "the Materials Project"}, {"formula": "KCl", "space_group": "Fm-3m", "share_of_atoms": 0.25, "formation_energy_eV_per_atom": -2.288, "structure_is_from": "the Materials Project"}], "energy_above_that_mixture_meV_per_atom": 43}, "structure": {"cell": {"a": 7.159, "c": 7.39}, "sites": [["K", "2a", 0, 0, 0], ["Ag", "2b", 0, 0, 0.5], ["Ag", "4d", 0, 0.5, 0.25], ["Cl", "8i", 0.22, 0.22, 0.3252]], "relaxed_in": "r²SCAN+rVV10", "before_relaxation": {"source": "a calculated one from the Alexandria database", "space_group": "I-42m", "cell": {"a": 7.161, "c": 8.329}, "sites": [["K", "2a", 0, 0, 0], ["Ag", "2b", 0, 0, 0.5], ["Ag", "4d", 0, 0.5, 0.25], ["Cl", "8i", 0.2177, 0.2177, 0.3318]]}}, "notes_on_the_results": {"notes": ["Through its 4 Cl, each Ag shares corners with 8 Ag (Ag–Cl–Ag 102 to 152°). That count leaves out K.", "No moments survive from a start with parallel spins.", "The band gap is indirect, from the zone-boundary point k = (0, 0, 1) to Γ. The least direct gap lies at Γ. Here k is in the reciprocal axes of the conventional cell."], "on_the_method": {"known_error": "On compounds with a large volume per atom in our tests, it missed measured formation enthalpies by 0.06 eV per atom and volumes by 1.7% on average. Its competing phases and elements may have used any of our builds. Put on one zero, their energies agreed within 0.13 meV per atom in nine of ten, but about one magnetic run in fifty ended in another state."}}, "run_times": {"relaxation_and_ground_state": ["The learned potential PET-MAD, first guess at the structure, which DFT may not use (8 atoms): 15 s on 4 vCPUs (Intel Xeon).", "r²SCAN+rVV10 single point, 2 runs (8 atoms): 9 s (192 k-points) and 27 s (75 k-points, spin-polarised) on 4 vCPUs (Intel Xeon).", "r²SCAN+rVV10 relaxation (8 atoms, 75 k-points, 6 steps): 23 s on 4 vCPUs (Intel Xeon).", "r²SCAN+rVV10 single point with band energies, 2 runs (8 atoms, 75 k-points): 7 s (bands at 6 k-points) and 9 s (bands at 36 k-points) on 4 vCPUs (Intel Xeon).", "Together these used 6.0 vCPU-minutes."]}}